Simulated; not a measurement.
{"title": "A matched pair for the selective deposition of Ru: Ru(EtCp)₂, with SiH₃(nBu) as the inhibitor, on Ru(0001) and on SiOCH", "precursor": "Ru(EtCp)₂ [bis(ethylcyclopentadienyl)ruthenium]", "inhibitor": "SiH₃(nBu) [butylsilane]", "series": ["Selective deposition: Ru(EtCp)₂ [bis(ethylcyclopentadienyl)ruthenium], after each inhibitor, on two surfaces. The first is bare Ru(0001), and the second is methylated amorphous SiO₂ (a model of SiOCH), with 2.8 Si–CH₃ and 1.4 OH per nm²"], "method": "Plane-wave PAW DFT, on periodic slabs. Learned potentials quenched any glass and proposed the poses and paths, and r²SCAN+rVV10 refined the lowest, so it gives the structures, bond lengths and charges. The other functionals' energies are single points on those structures, with hybrids only where the slab has a gap. A lower pose or path may exist, and only a few sorts of first reaction were searched. On a layer those were up to three sorts at what is left of the surface, and one attack on the inhibitor.", "known_errors": "Such calculations failed our test of whether they predict a measured selectivity. A kinetic rule, which we fixed beforehand, turned their energies into a call of growth on one surface, on the other, or with no selectivity. It was right for 22 of 50 published cases (44%), where always saying “no selectivity” is right for 25. Of the 25 selective cases it got 6 and had 3 backwards, and it called 9 of the other 25 selective. Where all the functionals agreed it was right for 19 of 38. On 24 further cases it got 11, as does that same guess. This tests the slabs, the energies and that rule together, and says nothing of any one energy's accuracy. The simpler comparisons of rates that are given here weren't tested themselves, and neither they nor the methods' agreement should be read as a forecast of whether or where a film grows. Each surface is one small, ideal patch, which is taken to stay as it is. A rate is that of the most reactive site that was found, however scarce, so a face with few such sites can seem as reactive as one with many. Steps, grain boundaries, dirt, later reactions, the precursor's decomposition in the gas and the growth of nuclei are left out, so a ratio of first steps' rates isn't a film's selectivity. This method's transition states missed our check against measurements: r²SCAN+rVV10 put 18 of 19, mostly of small molecules on silicon and metals, lower against the gas than experiments do, and was off by 0.38 eV on average (76% of their mean size, or 3.7 decades in a rate at 250 °C), and rev-vdW-DF2 by 0.30 eV (59%). A second check judged r²SCAN+rVV10's mean errors by pass marks that we fixed beforehand. Its measurements are mostly of small molecules, and its desorptions mostly of weakly bound ones, near 200 K. The 55 free-energy barriers to desorption from metals were 22% off, mostly too high, which passes, but is no better than guessing one value for all (rev-vdW-DF2 was 30% off, mostly too low, and misses). Without Au and Ag r²SCAN+rVV10's error is 32%, which would miss. The 31 on bare oxides and graphite were 18% off, which passes (rev-vdW-DF2 was 29% off, and misses). The 20 prefactors of desorption were 1.5 decades off, mostly too high, which only just passes, but is no better than guessing one value for all. The 16 free-energy barriers to a first reaction on metals were 26% off, mostly too low, which misses (rev-vdW-DF2 was 26% off, mostly too low, and misses). The 14 free-energy barriers to a layer's decomposition on metals were 51% off, mostly too high, which misses, and is no better than guessing one value for all (rev-vdW-DF2 was 50% off, and misses). The worst was four times too high, in a perfect layer that left its fragments no free site, and 3 more layers gave no value. The 10 chances that a precursor reacts at a collision were 4.2 decades off, too high in 8, which misses, and is no better than guessing one value for all (rev-vdW-DF2 was 4.0 decades off, too high in 8, and misses). About half of those references are our estimates from the dose that saturates a face, whereas the calculation is for its best site. The 12 chances that H₂ or CH₄ reacts at a collision with a metal were 1.6 decades off, too high in 12, which passes (rev-vdW-DF2 was 1.0 decades off, too high in 10, and passes). The 43 full layers' densities were 27% off, which misses. On metals the outcome was right for 42 of 43 molecules that react on heating, and 18 of 27 that leave whole, which misses. Another 5 of its slowest cases hadn't ended. No rate was checked for a precursor of Mo, Ru or Hf, on a native oxide, or for any precursor on a layer. The SiOCH slab may not be in its lowest form. ", "definitions": "Energies are electronic ones, in eV, with no zero-point term. A binding energy, a top and a reaction energy count from the surface and the molecule apart, and are negative where they lie lower. A reaction's top is its highest saddle, or what stands in for one, and its products may lie higher still. Its barrier is that top above the whole molecule's bound state, as it's given. No barrier was searched between that state and the gas or a path's start, so the desorption barrier is taken as the binding's size. A reaction's values are those of the site where its path was followed, and its product may lie lower at another. A table of the fastest reaction's rates takes each method's own fastest at each temperature. But on a layer each reaction's way in from the gas was followed too, and gives the top where it's the harder step. A layer's loss counts from the intact layer, with any co-reactant apart. It's that of one of the better-held molecules, so a weaker one may go sooner, and the last ones later. A method that has no value for it is given r²SCAN+rVV10's in the fates. Those and the uptakes are a freshly dosed layer's, before any co-reactant. A star marks what is bound to the surface, and ·H a molecule or ligand that has taken up a hydrogen.", "rates": {"about": "Rates are by transition-state theory, from each named method's energies on r²SCAN+rVV10's structures, with a value for each temperature. The spread is the range of the methods' logarithms. rev-vdW-DF2 and optB88-vdW are close kin, so their agreement shows little. Gases are ideal, with their translation, rigid rotation, symmetry number and spin. Calculated vibrations are r²SCAN+rVV10's harmonic ones, of the whole molecule and of the surface's light atoms that it engages. A small imaginary one counts as real, and any under 50 cm⁻¹ is raised to that. Estimated vibrations come from a rule of ours, which turns a gas's rigid motions into soft vibrations and is fitted to calculated ones, so their prefactors are only typical ones. On 919 calculated states, most of them outside that fit, it misses the free energy's thermal part by 12% on average (about 13-fold in a rate at 280 °C), and by far more with bulky ligands, so it's shifted to match a like calculated state where there is one. For a bulky precursor that is bonded or reacting on an insulator's layer, that shift instead comes from fits of ours to how tightly its structure is held, made on about 4,000 calculated states. With each face left out in turn, they miss those states' thermal part by 5% on average (about threefold in a rate at 250 °C). They're less sure in the most crowded states, and at a top that is no saddle. On a conductor's layer the same fits are used, and are less sure, since they were made on insulators. They're corrected there by half of their mean miss on the clean face, for that precursor or else for others. Every site is taken to cover 0.2 nm², to match the calculated one, to ignore its neighbours and to trap each molecule that strikes it while it's empty. Desorption follows from that by detailed balance. “At once” marks a constant over kT/h, about 10¹³ s⁻¹, where this theory fails and no spread is given. A reaction's rate is how fast an unreacted site is converted for good, if that were its only reaction. A product can fall back until its by-product leaves, or until a further step uses it up, which is assumed to take a second. Only the time that a site spends unreacted is counted, so a rate can exceed that step's. An H atom that splits off an arriving molecule on a metal is assumed not to return. The rate includes the wait for a molecule, so it can't exceed the collisions, and methods that all reach that limit may still differ on the barrier. Tunnelling, other conformers and a weakly bound molecule's free gliding are left out, so the spread isn't the whole error. These are single steps on an ideal face, and not rates of growth.", "celsius": [150, 250, 350], "pressures_Pa": {"precursor": 10, "inhibitor": 100}}, "surfaces": {"Ru(0001)": {"is": "bare Ru(0001)", "work_function_eV": {"r²SCAN+rVV10": 5.15}}, "SiOCH": {"is": "methylated amorphous SiO₂ (a model of SiOCH), with 2.8 Si–CH₃ and 1.4 OH per nm²", "note": "This is one patch of 1.5 nm² of one glass, whose sites differ from each other and from other patches'. It has strained small rings, and hollows about 5 Å deep. Its methyls are all on top, where a real low-k film also has them inside, and often pores.", "slab's_band_edges_from_the_vacuum_eV": {"r²SCAN+rVV10": {"highest_filled": -7.73, "lowest_empty": -1.43}, "HSE06-D3(BJ)": {"highest_filled": -8.57, "lowest_empty": -1.24}}}}, "precursor_on_the_clean_surfaces": {"Ru(0001)": {"cell": "1.01 nm², 64 atoms before the gas, 3×3 k-points and 510 eV", "doubts": ["Some of these results are doubtful; see the notes after them."], "whole_molecule": {"held_by": "3 bonds between its Ru and the face's Ru and 5 bonds between its C and the face's Ru", "shortest_distances_Å": {"its Ru to the face's Ru": 2.56, "its C to the face's Ru": 2.14}, "its_most_stretched_bond": "Ru–C, by 114%", "bader_charge_of_the_bound_molecule_e": -0.38, "binding_energy_eV": {"r²SCAN+rVV10": -3.15, "rev-vdW-DF2": -2.7, "optB88-vdW": -2.62, "spread": "0.53 eV (17%)"}, "vibrations": "calculated", "desorption": {"log10_prefactor_per_second_at_250_C": 18.1, "log10_rate_constant_per_second": {"r²SCAN+rVV10": [-20.3, -13.0, -8.0], "rev-vdW-DF2": [-15.0, -8.6, -4.3], "optB88-vdW": [-14.0, -7.9, -3.7], "spread": [6.3, 5.1, 4.3]}}}, "fastest_reaction_by_r²SCAN+rVV10_at_250_C": {"equation": "Ru(EtCp)₂ → C₁₄H₁₇Ru* + H*, by C–H scission", "doubts": ["Its top is the highest structure on the lowest way through all that DFT's search calculated, and may be no true saddle.", "Some of these results are doubtful; see the notes after them."], "sort": "scission of one of its C–H bonds", "lengths_at_its_top_Å": {"C–H, parting": 1.44}, "bader_charge_of_the_gas's_atoms_at_its_end_e": -0.59, "reaction_energy_eV": {"r²SCAN+rVV10": -3.94, "rev-vdW-DF2": -3.44, "optB88-vdW": -3.31, "spread": "0.63 eV (16%)"}, "vibrations": "calculated", "log10_prefactor_per_second_at_250_C": 13.0, "notes_on_the_results": {"doubts": ["An approximate top stands in for its transition state, so its rate is rough.", "On its path the molecule comes near its periodic image, so the values include that contact."]}}, "other_reactions": [{"equation": "Ru(EtCp)₂ → Ru(EtCp)* + EtCp*", "no_result": "DFT followed it, but its top, its product or its rate was unsound, so its values are left out. As calculated it wasn't clearly faster than those that are given, though it might be."}], "notes_on_the_results": {"doubts": ["The bound molecule comes within 2.3 Å of its periodic image, so its energy includes that contact.", "The bound molecule has a bond far longer than in the gas (Ru–C, by 114%), so it's only loosely called whole. Its binding, and the barriers that count from it, are those of a molecule that has already opened or partly come apart."]}}, "SiOCH": {"cell": "1.45 nm², 109 atoms before the gas, 1×1 k-points and 540 eV", "whole_molecule": {"held_by": "no bond or hydrogen bond, going by distances", "shortest_distances_Å": {"its C to the face's H": 2.1}, "bader_charge_of_the_bound_molecule_e": 0.03, "binding_energy_eV": {"r²SCAN+rVV10": -0.84, "rev-vdW-DF2": -0.77, "optB88-vdW": -1.1, "HSE06-D3(BJ)": -0.97, "ωB97M-V": -0.9, "spread": "0.33 eV (39%)"}, "vibrations": "calculated", "desorption": {"log10_prefactor_per_second_at_250_C": 17.3, "log10_rate_constant_per_second": {"r²SCAN+rVV10": [8.6, 10.3, 11.4], "rev-vdW-DF2": [9.3, 10.9, 11.9], "optB88-vdW": [5.5, 7.8, 9.3], "HSE06-D3(BJ)": [7.0, 9.0, 10.3], "ωB97M-V": [7.8, 9.6, 10.8], "spread": [3.8, 3.1, 2.6]}}}, "fastest_reaction_by_r²SCAN+rVV10_at_250_C": {"equation": "O–H* + Ru(EtCp)₂ → O–Ru(EtCp)* + EtCpH", "doubts": ["Some of these results are doubtful; see the notes after them."], "sort": "exchange of its EtCp with the face's O–H", "lengths_at_its_top_Å": {"O–H, parting": 1.24, "H–C, forming": 1.35, "Ru–O, forming": 2.17}, "reaction_energy_with_the_by_product_in_the_gas_eV": {"r²SCAN+rVV10": 1.98, "rev-vdW-DF2": 1.89, "optB88-vdW": 1.57, "HSE06-D3(BJ)": 1.96, "ωB97M-V": 2.02, "spread": "0.45 eV (23%)"}, "desorption_barrier_of_the_by_product_eV": {"r²SCAN+rVV10": 1.73, "rev-vdW-DF2": 1.62, "optB88-vdW": 1.71, "HSE06-D3(BJ)": 1.57, "ωB97M-V": 1.57, "spread": "0.16 eV (9%)"}, "vibrations": "calculated", "log10_prefactor_per_second_at_250_C": 12.2, "notes_on_the_results": {"doubts": ["A stretch of its way has no located saddle, and a higher one may lie there."]}}}}, "inhibitor_on_the_clean_surfaces": {"Ru(0001)": {"cell": "1.01 nm², 64 atoms before the gas, 3×3 k-points and 510 eV", "whole_molecule": "No adsorbed state in which it stays whole is given.", "fastest_reaction_by_r²SCAN+rVV10_at_250_C": {"equation": "SiH₃(nBu) → SiH₂(nBu)* + H*", "doubts": ["Some of these results are doubtful; see the notes after them."], "sort": "scission of its Si–H bond", "bader_charge_of_the_gas's_atoms_at_its_end_e": 0.16, "reaction_energy_eV": {"r²SCAN+rVV10": -4.11, "rev-vdW-DF2": -3.54, "optB88-vdW": -3.3, "spread": "0.81 eV (20%)"}, "vibrations": "calculated", "notes_on_the_results": {"doubts": ["No barrier was found on the path to its product, so its rate is an upper limit."]}}, "other_reactions": [{"equation": "SiH₃(nBu) → C₄H₁₁Si* + H*, by C–H scission", "r²SCAN+rVV10": {"reaction_energy_eV": -2.97}}], "notes_on_the_results": {"doubts": ["No bound state of the whole molecule was found, as the poses that DFT relaxed reacted."]}}, "SiOCH": {"cell": "1.45 nm², 109 atoms before the gas, 1×1 k-points and 540 eV", "whole_molecule": {"held_by": "no bond or hydrogen bond, going by distances", "shortest_distances_Å": {"its C to the face's H": 2.47}, "bader_charge_of_the_bound_molecule_e": 0.02, "binding_energy_eV": {"r²SCAN+rVV10": -0.6, "rev-vdW-DF2": -0.56, "optB88-vdW": -0.83, "HSE06-D3(BJ)": -0.73, "ωB97M-V": -0.68, "spread": "0.27 eV (45%)"}, "vibrations": "calculated", "desorption": {"log10_prefactor_per_second_at_250_C": 17.4, "log10_rate_constant_per_second": {"r²SCAN+rVV10": [11.5, 12.7, "at once"], "rev-vdW-DF2": [12.0, "at once", "at once"], "optB88-vdW": [8.8, 10.4, 11.5], "HSE06-D3(BJ)": [10.0, 11.4, 12.4], "ωB97M-V": [10.5, 11.9, 12.7], "spread": [3.2, null, null]}}}, "fastest_reaction_by_r²SCAN+rVV10_at_250_C": {"equation": "O–H* + SiH₃(nBu) → O–SiH₂(nBu)* + H₂", "sort": "exchange of its H with the face's O–H", "lengths_at_its_top_Å": {"O–H, parting": 1.1, "Si–H, parting": 1.7, "H–H, forming": 1.17, "Si–O, forming": 1.93}, "reaction_energy_with_the_by_product_in_the_gas_eV": {"r²SCAN+rVV10": -1.33, "rev-vdW-DF2": -1.26, "optB88-vdW": -1.52, "HSE06-D3(BJ)": -1.35, "ωB97M-V": -1.38, "spread": "0.26 eV (20%)"}, "desorption_barrier_of_the_by_product_eV": {"r²SCAN+rVV10": 0.05, "rev-vdW-DF2": 0.06, "optB88-vdW": 0.08, "HSE06-D3(BJ)": 0.07, "ωB97M-V": 0.06, "spread": "0.03 eV"}, "vibrations": "calculated", "log10_prefactor_per_second_at_250_C": 11.7}}}, "inhibitor_layers": {"Ru(0001)": {"form": "a layer of SiC₄H₁₀ from SiH₃(nBu), held by Si–Ru bonds (SiH₃(nBu) → SiC₄H₁₀* + H₂)", "molecules_in_the_cell": 10, "molecules_per_nm2": 6.3, "height_Å": 7.8, "bonds_to_the_face": {"Si–Ru": {"for_each_molecule": 3.0, "mean_Å": 2.36}}, "share_of_the_face_hidden_from_above": 1.0, "widest_opening_from_above_Å": 0.0, "widest_opening_with_one_missing_Å": 0.6, "energy_of_adding_the_first_eV": {"r²SCAN+rVV10": -2.83, "rev-vdW-DF2": -2.51, "optB88-vdW": -2.39, "spread": "0.44 eV (16%)"}, "loss_by_heat": {"equation": "SiC₄H₁₀* + SiC₄H₉* + H* → Si₂C₄H₁₁* + C₄H₉*", "doubts": ["Some of these results are doubtful; see the notes after them."], "reaction_energy_eV": {"r²SCAN+rVV10": 2.08, "rev-vdW-DF2": 1.89, "optB88-vdW": 1.96, "spread": "0.19 eV (9%)"}, "vibrations": "calculated and estimated", "log10_rate_of_crossing_its_top_per_molecule_per_second": {"r²SCAN+rVV10": [-16.7, -10.9, -7.0], "rev-vdW-DF2": [-13.9, -8.7, -5.1], "optB88-vdW": [-14.7, -9.4, -5.7], "spread": [2.8, 2.2, 1.9]}, "notes_on_the_results": {"doubts": ["By r²SCAN+rVV10 at 250 °C its product mostly falls back, so its rate of crossing is an upper limit on its decomposing by this path.", "In SiC₄H₁₀* + SiC₄H₉* + H* → Si₂C₄H₁₁* + C₄H₉* nothing was followed to the gas. Its products lie where the path ended, which may be far above their lowest places. So the molecule may decompose nearly as fast as it crosses that top."]}}}, "SiOCH": {"no_layer": "No layer was built, since by r²SCAN+rVV10 the whole molecule leaves within a second even at 100 °C, and no reaction that was found would leave a lasting product within an hour at 1 kPa and up to 400 °C."}}, "precursor_on_a_full_layer": {"Ru(0001)": {"cell": "1.57 nm², with 250 atoms in the slab and its layer, 2×2 k-points and a cutoff of 510 eV", "not_searched": ["The clean face's reaction Ru(EtCp)₂ → Ru(EtCp)* + EtCp* wasn't searched here."], "whole_molecule": {"held_by": "no bond or hydrogen bond, going by distances", "shortest_distances_Å": {"its H to an inhibitor's H": 2.1}, "height_of_its_Ru_above_the_undisturbed_layer's_highest_heavy_atom_Å": 3.7, "bader_charge_of_the_bound_molecule_e": 0.01, "binding_energy_eV": {"r²SCAN+rVV10": -0.69, "rev-vdW-DF2": -0.62, "optB88-vdW": -0.91, "spread": "0.29 eV (42%)"}, "vibrations": "estimated", "desorption": {"log10_prefactor_per_second_at_250_C": 18.2, "log10_rate_constant_per_second": {"r²SCAN+rVV10": [11.4, 12.7, "at once"], "rev-vdW-DF2": [12.2, "at once", "at once"], "optB88-vdW": [8.8, 10.6, 11.8], "spread": [3.4, null, null]}}}, "notes_on_the_results": {"doubts": ["The search met a form of the layer that lies 0.47 eV below the one that it was given, and its energies count from that."]}}}, "precursor_on_a_layer_with_one_molecule_missing": {"Ru(0001)": {"cell": "1.57 nm², with 235 atoms in the slab and its layer, 2×2 k-points and a cutoff of 510 eV", "not_searched": ["The clean face's reaction Ru(EtCp)₂ → Ru(EtCp)* + EtCp* wasn't searched here."], "whole_molecule": {"held_by": "no bond or hydrogen bond, going by distances", "shortest_distances_Å": {"its H to an inhibitor's H": 2.25}, "height_of_its_Ru_above_the_undisturbed_layer's_highest_heavy_atom_Å": 2.9, "bader_charge_of_the_bound_molecule_e": 0.01, "binding_energy_eV": {"r²SCAN+rVV10": -0.64, "rev-vdW-DF2": -0.59, "optB88-vdW": -0.87, "spread": "0.28 eV (44%)"}, "vibrations": "estimated", "desorption": {"log10_rate_constant_per_second": {"r²SCAN+rVV10": [11.9, "at once", "at once"], "rev-vdW-DF2": [12.5, "at once", "at once"], "optB88-vdW": [9.2, 11.0, 12.1], "spread": [3.3, null, null]}}}, "notes_on_the_results": {"doubts": ["The search met a form of the layer that lies 0.75 eV below the one that it was given, and its energies count from that."]}}}, "comparison": {"about": "These are calculated steps on ideal slabs, and no forecast of whether or where a film grows, even where the methods agree. A rule that we built on such steps called 22 of 50 published cases of selective deposition rightly (44%), where always saying “no selectivity” gets 25. What follows comes from the same states as the rates above. The precursor's uptake is how often an empty site gains it for at least a second. Where the bound molecule stays that long, every collision is assumed to count, less any that a calculated saddle before that state turns back. Otherwise it's the collisions times the chance of its likeliest reaction that leaves its central atom there. It has a range where a product can fall back or carry that atom off, or where the whole molecule, if it ignored its neighbours, would fill most sites but leaves within a second, as the further step that uses that state up takes a second or no time. Where r²SCAN+rVV10 has a by-product leave within that second, its calculated exit is the further step, and gives no range. By our own criterion the inhibitor stays where a lone molecule takes the layer's form within 100 s at 100 Pa, and then can't return to the gas within a second. A form that loses an H to a metal, or an acidic one to a bare metallic nitride's N or a metal's adsorbed O (whose hop to the metal is assumed), stays instead unless it's over 0.2 eV uphill in free energy, with that H adsorbed or gone as H₂ at 0.1 Pa, and always where we lack the H's energy. The layer is then taken to be complete, unless heat removes one of its molecules, or takes one over the top of a scission on a metal (other than a β hydrogen's), within a second, which may only thin it, and the precursor then has no rate. Nor has it where a form that wouldn't last crosses such a top, or loses one of two fragments other than H, sooner than it returns to the gas. Otherwise, where no form stays the surface is taken to be clean, though a few molecules may still break there, and where only another form does, whose layer wasn't calculated, the precursor has no rate. A layer is full by our own cut-off on what a further molecule gains, and a missing molecule's site is as it was before the inhibitor came. Further bonds, cross-links and reactions of a molecule's leftover ligands are left out, and only a few sorts of loss were searched. A form that has given off a by-product is assumed not to return, though on a hydroxylated oxide it might, by taking a neighbouring OH's proton.", "the_inhibitor's_fate": {"Ru(0001)": {"r²SCAN+rVV10": ["stays", "stays", "stays"], "rev-vdW-DF2": ["stays", "stays", "stays"], "optB88-vdW": ["stays", "stays", "stays"]}, "SiOCH": {"r²SCAN+rVV10": ["reacts too slowly to stay", "reacts too slowly to stay", "reacts too slowly to stay"], "rev-vdW-DF2": ["reacts too slowly to stay", "reacts too slowly to stay", "reacts too slowly to stay"], "optB88-vdW": ["reacts too slowly to stay", "reacts too slowly to stay", "reacts too slowly to stay"], "HSE06-D3(BJ)": ["reacts too slowly to stay", "reacts too slowly to stay", "reacts too slowly to stay"], "ωB97M-V": ["reacts too slowly to stay", "reacts too slowly to stay", "reacts too slowly to stay"]}}, "log10_of_the_precursor's_uptake_on_Ru(0001)_over_that_on_SiOCH": {"without the inhibitor": {"r²SCAN+rVV10": ["18.8 to 22.8", 18.6, 15.6], "rev-vdW-DF2": ["19.1 to 22.0", 17.8, 15.0], "optB88-vdW": ["14.4 to 18.1", 14.7, 12.4], "spread": [4.7, 3.9, 3.2]}}, "at_250_C": {"the inhibitor": "By r²SCAN+rVV10, on Ru(0001) the inhibitor stays, and on SiOCH it reacts too slowly to stay. On Ru(0001) each of its molecules keeps a reactive group on its Si, whose further reactions are left out. On Ru(0001) no rate is given for the layer's loss by H₂. The film's own surface is like Ru(0001), so in this model further doses of the inhibitor would fare on the film as they do there.", "without the inhibitor": "By r²SCAN+rVV10, on Ru(0001) the precursor binds by 3.2 eV and stays, and is assumed to be taken up at every collision, which is an upper limit, as any barrier on its way in is left out. On Ru(0001) its bound state already has a bond far longer than in the gas, and so is partly reacted. On SiOCH the precursor is taken up by reacting (O–H* + Ru(EtCp)₂ → O–Ru(EtCp)* + EtCpH), at under 10^-10 s⁻¹. On SiOCH part of that reaction's way has no calculated top, so the rate may be too high. Its calculated uptake is at least tenfold faster on Ru(0001) by all 3 methods."}}, "run_times": {"about": "Measured hours of all the calculations that this pair draws on, most of which other records share. A card is a GPU.", "programs": ["dft", "dft", "PET-MAD-S 1.6.0", "simple-dftd3 1.7"], "r²SCAN+rVV10": {"core_hours": 1601.94, "card_hours": 0.3}, "rev-vdW-DF2": {"core_hours": 166.34}, "optB88-vdW": {"core_hours": 143.04}, "HSE06-D3(BJ)": {"core_hours": 7.1, "card_hours": 0.03}, "ωB97M-V": {"core_hours": 16.67, "card_hours": 0.08}, "searches, and other runs": {"core_hours": 684.77, "card_hours": 0.15}}}